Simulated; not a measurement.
{"formula": "Ce3AgGeS7", "space_group": "P6_3", "property": "lattice thermal conductivity", "of": {"temperature_K": 600}, "method": {"name": "the phonons' Boltzmann equation with three-phonon, four-phonon and isotope scattering but none by spins, and wave-like tunnelling between branches, on forces from r²SCAN", "program": "The DFT code, phono3py 4.13 and FourPhonon 1.3, with our own scripts for the force constants", "known_error": "In our test of r²SCAN near 300 K on 7 crystals with such strongly damped phonons, it was typically a factor of 1.4 from the measured value, and mostly too low. None of those was a metal or a magnet, or held hydrogen."}, "notes": ["The crystal is taken as perfectly ordered, and any mixing of its elements on one kind of site, as in a solid solution, would usually lower the conductivity, and greatly if their masses differ widely.", "The conductivity is a mean over directions, for the perfect lattice as it is at 0 K, whether or not that survives to this temperature.", "The force constants were fitted to the forces in 58 randomly displaced supercells, with Born charges found by perturbation theory with PBEsol+U, on the crystal as relaxed in that, with a U of 4 eV on Ce.", "The forces are those of the ferromagnetic state that was calculated, at 0 K. Heat that the spins carry is left out, and so is their scattering of phonons. That scattering would lower the lattice's part, above all where the spins are disordered. In our test at 300 K, MnF₂, MnO and MnTe, and NiO and Fe₂O₃ with a U, came out at 0.7 to 1.4 times their measured conductivities, but Cr₂O₃ at 3.4 times.", "The strongest bonds set the cubic forces' share, which says little of a loosely held atom.", "The carriers' medians are weighted by the heat that each mode carries, and that of the free path needn't be the product of the other two. These medians follow whichever modes still carry the heat, so more scattering can raise them.", "Branches are counted from the lowest at each wavevector.", "The phonons' mesh has 275 wavevectors, and a listed mode's share of the heat is that of all its equivalent wavevectors together. The modes nearest Γ also stand for the longer waves that the mesh misses, so their shares, and those of the lowest frequencies, depend on the mesh.", "Tunnelling between branches is in the conductivity, and is left out of the shares of the heat and of the medians.", "The heat capacity and the diffusivity too are the vibrations' alone.", "Wavevectors q are in the reciprocal axes of the conventional cell.", "The remaining notes are on the crystal's structure and ground state.", "r²SCAN leaves the 4f electron of trivalent Ce at the Fermi level, which can make an insulator a metal. A partly filled 4f shell has several states in r²SCAN, and a calculation can end in one that is up to 0.1 eV per atom above the lowest.", "r²SCAN can choose the wrong magnetic order, or give one to a crystal that really has none."], "caution": "Some of these results are doubtful; see the notes after them.", "structure": {"cell": {"a": 10.391, "c": 5.852}, "sites": [["Ag", "2a", 0, 0, 0], ["Ce", "6c", 0.1265, 0.3595, 0.4456], ["Ge", "2b", "1/3", "2/3", 0.8602], ["S", "2b", "1/3", "2/3", 0.2341], ["S", "6c", 0.0935, 0.2665, 0.9643], ["S", "6c", 0.1089, 0.587, 0.7086]], "relaxed_in": "r²SCAN", "starting_structure": "a calculated one from the Materials Project"}, "values": {"conductivity_W_per_m_K": 0.99, "conductivity_by_axis_W_per_m_K": {"a": 0.79, "b": 0.79, "c": 1.4}, "isotopically_pure_conductivity_W_per_m_K": 1.0, "conductivity_in_100_nm_grains_W_per_m_K": 0.86, "conductivity_by_axis_within_one_100_nm_grain_W_per_m_K": {"a": 0.67, "b": 0.67, "c": 1.2}, "frequency_below_which_heat_is_carried_in_100_nm_grains_cm-1": {"50%": 43, "90%": 93}, "percent_of_heat_by_the_lowest_three_branches_in_100_nm_grains": 58, "lattice_thermal_diffusivity_mm2_per_s": 0.56, "isochoric_heat_capacity_MJ_per_m3_K": 1.78, "heat_carriers": {"median_free_path_nm": 11, "median_speed_km_per_s": 2.3, "median_lifetime_ps": 5.9, "percent_of_heat_capacity_that_carries_half_the_heat": 0.72}, "frequency_below_which_heat_is_carried_cm-1": {"50%": 41, "90%": 90}, "percent_of_heat_by_frequency_cm-1": {"0 to 20": 16, "20 to 40": 31, "40 to 60": 31, "60 to 80": 11, "80 to 100": 5, "100 to 120": 3, "over 120": 4}, "percent_of_heat_by_branch": {"1": 22, "2": 29, "3": 10, "4": 13, "5": 5, "6": 3, "7 to 72": 17}, "modes_that_carry_the_most_heat": [{"branch": 4, "at": "q = (1/5, 0, 1/11)", "equivalent_wavevectors": 12, "frequency_cm-1": 43, "speed_km_per_s": 3.9, "lifetime_ps": 6.8, "percent_of_heat": 7.0}, {"branch": 2, "at": "q = (1/5, 0, 1/11)", "equivalent_wavevectors": 12, "frequency_cm-1": 23, "speed_km_per_s": 2.4, "lifetime_ps": 15, "percent_of_heat": 6.2}, {"branch": 2, "at": "q = (1/5, 0, 0)", "equivalent_wavevectors": 6, "frequency_cm-1": 19, "speed_km_per_s": 2.5, "lifetime_ps": 20, "percent_of_heat": 5.6}, {"branch": 1, "at": "q = (1/5, 0, 0)", "equivalent_wavevectors": 6, "frequency_cm-1": 19, "speed_km_per_s": 2.3, "lifetime_ps": 22, "percent_of_heat": 4.9}, {"branch": 1, "at": "q = (1/5, 0, 1/11)", "equivalent_wavevectors": 12, "frequency_cm-1": 22, "speed_km_per_s": 2.3, "lifetime_ps": 11, "percent_of_heat": 4.1}, {"branch": 2, "at": "q = (0, 0, 1/11)", "equivalent_wavevectors": 2, "frequency_cm-1": 14, "speed_km_per_s": 2.6, "lifetime_ps": 42, "percent_of_heat": 2.8}, {"branch": 4, "at": "q = (1/5, 0, 0)", "equivalent_wavevectors": 6, "frequency_cm-1": 36, "speed_km_per_s": 2.6, "lifetime_ps": 9.1, "percent_of_heat": 2.7}, {"branch": 1, "at": "q = (0, 0, 1/11)", "equivalent_wavevectors": 2, "frequency_cm-1": 12, "speed_km_per_s": 2.4, "lifetime_ps": 41, "percent_of_heat": 2.5}], "heat_capacity_weighted_anharmonic_linewidth_percent_of_frequency": 4.8, "cubic_forces_at_classical_thermal_displacements_percent_of_harmonic": 26, "four_phonon_percent_of_heat_carrying_phonons_scattering": 13, "tunnelling_percent_of_conductivity": 24}, "ground_state": {"method": "r²SCAN", "program": "dft", "energy_above_hull_meV_per_atom": 0, "magnetic_order": "ferromagnetic", "kind_of_order_is_decided_in_this_method": false}, "notes_on_the_results": {"notes": ["The conductivity would be 16% higher without four-phonon scattering, and unchanged in the relaxation-time approximation.", "Our own correction for the longest sound waves, which phono3py's mesh samples poorly, gives 11% of the conductivity.", "The grains' walls are taken to scatter every phonon. The conductivity in grains includes 0.24 W/(m K) of tunnelling, which was calculated again with the walls' scattering added to the modes' widths. The values by axis within one grain include tunnelling.", "Tunnelling isn't calculated again for the mean values without four-phonon scattering and with one isotope of each element, but is held at 0.24 W/(m K).", "By the fitted force constants, the lowest optical mode at Γ is 32 cm⁻¹, moving the atoms mostly along c, with 84% of its kinetic energy on Ag and 11% on Ce; and the lowest mode of the waves that double the cell, at M, is 29 cm⁻¹, moving the atoms mostly along c, with 93% of its kinetic energy on Ag. Under 40 cm⁻¹ the fit can be off by tens of cm⁻¹, and can hide a weak instability. A mode can be low because its atoms are heavy, so these shares needn't show which atom is held most loosely.", "At 600 K its phonons are strongly damped. Heat then also shifts their frequencies, which is left out, and can change the value by a third or more.", "The fitted force constants give no imaginary phonon.", "Its stability wasn't tested further by a spectrum from frozen waves.", "The remaining notes are on the crystal's structure and ground state.", "The magnetic order is undecided, since the lowest states are too close to rank with confidence.", "Beside the open 4f shell of trivalent Ce, the gap in r²SCAN usually opens at the 4f levels, and one of this size was typically a third of HSE06's in our tests."]}, "run_times": {"this_property": ["Drawing of randomly displaced supercells: 2 s on 4 vCPUs (AMD EPYC).", "r²SCAN single point, 62 runs (spin-polarised): from 2.1 min (72 atoms, 3 k-points) to 32 min (120 atoms, 12 k-points) on 16 vCPUs, summing to 7.3 h.", "PBEsol+U single point, with its SCF unconverged (24 atoms, 36 k-points, spin-polarised): 9.2 min on 4 vCPUs (AMD EPYC).", "PBEsol+U single point, 2 runs (24 atoms, spin-polarised): 88 s (112 k-points) and 15 min (36 k-points) on 16 vCPUs (AMD EPYC).", "PBEsol+U single point, 3 runs (24 atoms, spin-polarised): from 49 s (16 k-points, light settings) to 2.5 min (36 k-points) on 4 vCPUs (AMD EPYC), summing to 4.2 min.", "PBEsol+U search for the lowest filling of the orbitals, 2 runs (24 atoms, 12 k-points, spin-polarised, light settings): 81 s to 14 min each on 4 vCPUs (AMD EPYC).", "PBEsol+U relaxation (24 atoms, 36 k-points, spin-polarised, 8 steps): 9.0 min on 16 vCPUs (Intel Xeon).", "PBEsol+U single point with band energies, 2 runs (24 atoms, 112 k-points, spin-polarised): 82 s (bands at 27 k-points) and 2.2 min (bands at 37 k-points) on 16 vCPUs (AMD EPYC).", "PBEsol+U DFPT permittivity and Born charges with their ground state (24 atoms, 45 k-points, 288-point k-mesh for the field's response in a reduced basis, spin-polarised): 9.5 min on 32 vCPUs (AMD EPYC).", "phono3py and FourPhonon, phonon Boltzmann transport with three-phonon scattering and randomly sampled four-phonon processes, after a fit of force constants to given forces (24 atoms, 275 three-phonon q-points): 3.8 min on 16 vCPUs (Intel Xeon).", "Together these used 132 vCPU-hours."]}}